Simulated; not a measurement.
{"formula": "GeO2", "space_group": "P4_2/mnm", "property": "relaxed structure and ground state", "method": {"name": "r²SCAN+rVV10", "program": "dft", "in_general": "The crystal is relaxed with density functional theory in a plane-wave PAW code, using r²SCAN+rVV10, with spin. That is r²SCAN, a meta-GGA functional, with the nonlocal rVV10 term for dispersion forces. DFT starts from a learned potential's guess (PET-MAD or PET-OMat) where that lies near the starting structure, and from the starting structure too where the guess goes far. A few collinear magnetic orders are tried wherever a moment survives, and the relaxation keeps the starting symmetry unless such an order lowers it. All this is at 0 K, for perfectly ordered crystals, without zero-point energy, spin–orbit coupling or a Hubbard U."}, "values": {"volume_Å3_per_atom": 9.25, "density_g_per_cm3": 6.26, "formation_energy_eV_per_atom": -1.903, "cohesive_energy_eV_per_atom": 5.16, "band_gap_eV": 2.57, "least_direct_gap_eV": 2.57, "magnetic_order": "none"}, "structure": {"cell": {"a": 4.397, "c": 2.869}, "sites": [["Ge", "2a", 0, 0, 0], ["O", "4f", 0.3057, 0.3057, 0]], "relaxed_in": "r²SCAN+rVV10", "starting_structure": "a measured one from the Crystallography Open Database", "before_relaxation": {"space_group": "P4_2/mnm", "cell": {"a": 4.397, "c": 2.863}, "sites": [["Ge", "2a", 0, 0, 0], ["O", "4f", 0.3063, 0.3063, 0]]}}, "measured": ["Measured at an unlisted temperature: a = 4.397 Å and c = 2.863 Å (Haines et al., Physics and Chemistry of Minerals, 2000; COD 9006849). The relaxed volume is 0.2% larger. In the measured cell, the relaxed fractional coordinates put every atom within 0.01 Å of its measured place."], "notes_on_the_results": {"notes": ["Relaxed GeO₂: space group P4_2/mnm, 6 atoms in the primitive cell, 9.25 Å³ per atom, 6.26 g/cm³", "Neighbours: Ge has 6 O (4 at 1.88 and 2 at 1.90 Å) [GeO₆ octahedron, angles 80 to 100°]. O has 3 Ge (2 at 1.88 and 1 at 1.90 Å). The shortest Ge–Ge distance is 2.87 Å.", "Formation energy: −1.903 eV per atom, from Ge (space group Fd-3m) and O₂ molecules.", "Magnetism: no moments survive from a start with parallel spins.", "Band gap (r²SCAN+rVV10): 2.57 eV, direct, at Γ."]}, "run_times": {"this_calculation": ["r²SCAN+rVV10 single point, 2 runs (6 atoms): 3 s (648 k-points) and 11 s (160 k-points, spin-polarised) on 4 vCPUs.", "r²SCAN+rVV10 relaxation (6 atoms, 160 k-points, 7 steps): 15 s on 4 vCPUs (Intel Xeon).", "r²SCAN+rVV10 single point with band energies, 2 runs (6 atoms, 160 k-points): 3 s (bands at 3 k-points) and 6 s (bands at 118 k-points) on 4 vCPUs (Intel Xeon).", "Together these used 2.5 vCPU-minutes."]}}